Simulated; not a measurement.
{"fragment": "cyclo[C(CHC)CH(O)CCHCHCH]", "formula": "C8H5O", "face": "Ru(10-15)", "about": "Part of a network of reactions for the thermal atomic layer deposition of Ru on itself. The slab was cut from the crystal at rev-vdW-DF2's lattice (a = 2.711, c = 4.276 Å), and is 7.2 Å thick, with its lowest 50% of atoms held. It has narrow (0001) terraces, between steps of both close-packed sorts. In rev-vdW-DF2's tests of this slab with Cl, CO and an adatom, a finer k-mesh than the energies' moved an energy of adsorption by up to 0.01 eV (0.6%), a wider cell (where the site was the same) by 0.01 eV (0.6%), and more held layers by 0.13 eV (7.0%), where the percentages are of those energies' mean size.", "method": "Plane-wave PAW DFT. rev-vdW-DF2 made the structures and vibrations, from starts that learned potentials proposed, and r²SCAN+rVV10, optB88-vdW and RPBE are single points on those structures. optB88-vdW is close kin to rev-vdW-DF2, so their agreement shows little, and RPBE has no dispersion, so it binds large fragments too weakly. A star marks what is adsorbed. Each fragment is alone in its cell on a clean face, where a film that grows is crowded and rough. Energies are electronic, with no zero-point energy unless they say so. The slab is Ru80, with its lowest 40 atoms held, in a cell of 1.35 nm² by 22.5 Å, with a dipole correction. Its k-mesh is 2×2 shifted for structures and 3×3 for energies, which are extrapolated from a Gaussian smearing of 0.2 eV. Each energy had a search for lower electronic states. rev-vdW-DF2's also tested for a magnet, and the other methods have spin only where it found one. Free molecules and solids were relaxed in rev-vdW-DF2 too, in cells and meshes of their own, and each method has one cutoff for them and the slab. Atoms count as bonded within 1.22 times the sum of their covalent radii plus 0.1 Å, and hollows of different stacking aren't told apart. Wavenumbers are with the slab held still, so by the reduced mass the stretch of a bond to one of its atoms is too low, by up to about half where that atom is much the lighter.", "search": "The learned potential PET-MAD relaxed 112 starts, which were made by docking it at random sites. It then tried 96 changes to the lowest. Another learned potential relaxed 144 more starts. DFT relaxed 2 of the proposed structures.", "known_errors": ["Against 9 binding energies of H, O and small molecules on Ru, Rh and Ir, derived from measurements, the mean absolute error was 0.33 eV (29% of the mean size) in rev-vdW-DF2, 0.49 (43%) in r²SCAN+rVV10, 0.33 (29%) in optB88-vdW and 0.29 (25%) in RPBE. In rev-vdW-DF2, all of them were too strong. RPBE's error is mostly that of NH₃ and two alkanes, which it binds too weakly or not at all. In rev-vdW-DF2, 7 differences between them of over 0.2 eV (0.61 on average) were 25% off, and 100% had the right sign. So rev-vdW-DF2 missed our pass mark (0.2 eV and 25%, with differences under 50% off and 85% right in sign). Trends between faces are barely tested. No measured case had a halogen, a precursor or a large ligand, or was on Mo or a compound.", "A random 75 early fragments were searched again, about three times as hard and from another seed. In rev-vdW-DF2 that found a state over 0.1 eV lower (3% of a mean formation energy) in 6 of them, by at most 0.8 eV. The larger ones among them had had about 50 to 65 starts on PET-MAD, where later ones have 112."], "first_starts_that_became_something_else_on_PET-MAD": {"cyclo[C(CHC)C(O)CCHCHCH]* + H*": 6, "[C]1[CH][C]2[CH][CH][CH][C][CH]2[O]1*": 5, "cyclo[C(CHC)CH(O)CCCHCH]* + H*": 5, "cyclo[C(CHC)C(CHO)CHCHCH]*": 4, "others": 27}, "formation_energy_eV": {"reaction": "8 CH4(g) + H2O(g) → cyclo[C(CHC)CH(O)CCHCHCH]* + 14.5 H2(g)", "rev-vdW-DF2": 7.28, "r²SCAN+rVV10": 8.17, "optB88-vdW": 7.5, "RPBE": 11.0, "range": "3.72 eV, 44% of their mean size (0.89 eV without RPBE)", "signs": "agree"}, "in_rev-vdW-DF2": {"bonded": "C to 3 Ru; C to 1 Ru (×5); C to 2 Ru; O to 2 Ru", "bonds_to_the_slab_Å": {"C1–Ru(s)": [1.98, 2.12, 2.13], "C2–Ru(s)": [2.33], "C4–Ru(s)": [2.21], "C5–Ru(s)": [2.26], "C7–Ru(s)": [2.26], "C9–Ru(s)": [2.44], "C11–Ru(s)": [2.1, 2.13], "O14–Ru(s)": [2.01, 2.17]}, "own_bonds_Å": {"C1–C2": 1.42, "C2–C4": 1.5, "C4–C5": 1.44, "C5–C7": 1.47, "C7–C9": 1.43, "C9–C11": 1.46, "C4–C12": 1.53, "C11–C12": 1.53, "C12–O14": 1.42}, "bader_charge_e": -1.61, "bader_charges_e": {"C1": -0.5, "C2": -0.08, "C4": -0.09, "C5": -0.15, "C7": -0.11, "C9": -0.1, "C11": -0.31, "C12": 0.51, "O14": -0.99}, "work_function_eV": {"clean": 4.87, "with_it": 4.49}, "d_band_centre_of_the_bonded_atoms_when_clean_eV": -1.45, "largest_move_of_a_slab_atom_Å": 0.17, "wavenumbers_cm-1": "156 188 241 269 290 313 357 398 403 420 462 501 533 547 555 594 677 729 743 770 794 825 872 938 961 985 1047 1078 1152 1162 1187 1202 1239 1289 1319 1341 1365 2827 2835 2994 3011 3054", "poses_and_their_eV_above_it_on_the_structures_mesh": [["C to 3 Ru; C to 1 Ru (×5); C to 2 Ru; O to 2 Ru", 0.0], ["C to 3 Ru; C to 1 Ru (×5); C to 2 Ru; O to 1 Ru", 0.1]], "structure_Å": "C1 0.00 0.00 1.10; C2 1.22 0.62 1.46; H3 2.03 0.05 1.96; C4 1.47 2.08 1.30; C5 0.49 3.13 1.43; H6 -0.47 2.85 1.92; C7 0.88 4.55 1.45; H8 0.33 5.22 2.11; C9 2.20 4.90 1.03; H10 2.53 5.93 1.20; C11 3.18 3.89 0.67; C12 2.94 2.52 1.32; H13 3.31 2.54 2.37; O14 3.64 1.49 0.64; Ru(s) 1.06 -0.15 -0.73; Ru(s) -1.33 0.90 -0.06; Ru(s) -0.82 -1.70 0.11; Ru(s) 0.71 2.51 -0.73; Ru(s) 0.47 5.23 -0.67; Ru(s) 2.80 4.11 -1.41; Ru(s) 5.06 4.36 -0.13; Ru(s) 3.11 1.39 -1.45; Ru(s) 5.48 1.68 -0.17"}, "run_times": ["a search for a fragment's poses with the learned potential PET-MAD (94 atoms): 1,355 s on 16 vCPUs (Intel Xeon).", "relaxations with a learned potential, and not DFT (94 atoms): 25 s on one shared H100.", "rev-vdW-DF2 relaxation of a slab, 3 runs (80 to 94 atoms): 45 to 153 s each on 16 vCPUs (AMD EPYC).", "rev-vdW-DF2 single point on a slab, with a search for lower electronic states, 3 runs (80 to 94 atoms): 29 to 2,211 s each on 16 vCPUs (AMD EPYC, Intel Xeon).", "r²SCAN+rVV10 single point on a slab, with a search for lower electronic states, 2 runs (80 to 94 atoms): 156 to 215 s each on 16 vCPUs (AMD EPYC).", "optB88-vdW single point on a slab, with a search for lower electronic states, 2 runs (80 to 94 atoms): 54 to 76 s each on 16 vCPUs (AMD EPYC).", "RPBE single point on a slab, with a search for lower electronic states, 2 runs (80 to 94 atoms): 37 to 80 s each on 16 vCPUs (AMD EPYC, Intel Xeon).", "rev-vdW-DF2 force constants of an adsorbate by finite differences in the DFT code, 3 runs (94 atoms): 611 to 937 s each on 16 vCPUs (AMD EPYC, Intel Xeon)."]}